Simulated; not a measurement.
{"formula": "MgTiN2", "space_group": "R-3m", "property": "surface energy and band edges", "of": {"face": "(1 1 -2 6)", "termination": "N, with MgTi at 0.59 Å beneath it as cut"}, "method": {"name": "r²SCAN on a slab, with HSE06 for the band edges that are marked so", "program": "dft", "known_error": "In our tests on ten faces, ionisation energies were on average 0.4 eV off in HSE06 and 0.8 in r²SCAN, and up to 1.1 and 1.7 too low (MgO), and seven faces' affinities 0.3 and 0.4 eV off on average, and up to 0.9 and 1.2; the surface energy is untested."}, "notes": ["The cut parts a slightly buckled plane of atoms, and a face that ends in the whole plane can have very different values.", "The cut breaks 19.8 Mg–N (2.20 Å) and 13.2 Ti–N (2.08 Å) bonds per nm², for the two new faces together.", "The slab is bare and stoichiometric. A learned potential (PET-OMat) chose its cut and starting positions, from which r²SCAN relaxed it, with its middle held. A reconstruction may have been missed."], "caution": "Some of these results are doubtful; see the notes after them.", "structure": {"cell": {"a": 3.01, "c": 14.938}, "sites": [["Mg", "3a", 0, 0, 0], ["Ti", "3b", 0, 0, 0.5], ["N", "6c", 0, 0, 0.2431]], "relaxed_in": "r²SCAN", "starting_structure": "a calculated one from the Materials Project", "slab": {"atoms": 48, "thickness_A": 15.5, "surface_cell": {"a": 5.21, "b": 6.07, "gamma": 73.4}}}, "values": {"surface_energy_J_per_m2": 2.13, "ionisation_energy_eV": 4.63, "electron_affinity_eV": 3.99, "ionisation_energy_hse06_eV": 4.98, "electron_affinity_hse06_eV": 3.7, "gap_at_face_eV": 0.64, "tensile_surface_stress_averaged_over_directions_N_per_m": -0.1, "outer_atoms_move_out_from_slab_middle_A": {"N": -0.05}}, "ground_state": {"method": "r²SCAN", "program": "dft", "energy_above_hull_meV_per_atom": 0, "magnetic_order": "none"}, "notes_on_the_results": {"notes": ["The surface stress isn't converged with thickness: a thinner slab gives -0.6 N/m.", "The remaining notes are on the crystal's structure and ground state.", "Learned potentials relaxed some other structures of this formula and put them higher, and DFT didn't calculate them, so one may still be lower.", "At its size, the gap in r²SCAN is typically 20 to 40% too narrow, by our tests, and can be under half the real one."]}, "run_times": {"this_property": ["The learned potential PET-OMat, first guess at the structure, which DFT may not use (4 atoms): 7 s on 4 vCPUs (AMD EPYC).", "The learned potential PET-OMat, screening and relaxations of candidate slabs, 3 runs (at most 128 atoms): from 43 s (1 face) to 1.9 min (12 faces) on 16 vCPUs (AMD EPYC), summing to 3.4 min.", "r²SCAN relaxation in a fixed cell, 6 runs (cell with vacuum): from 13 s (28 atoms, 32 k-points, 4 steps) to 29 s (48 atoms, 20 k-points, 7 steps) on 16 vCPUs (AMD EPYC), summing to 2.2 min.", "r²SCAN single point, 7 runs (cell with vacuum): from 8 s (32 atoms, 12 k-points) to 25 s (48 atoms, 30 k-points) on 16 vCPUs (AMD EPYC), summing to 1.8 min.", "r²SCAN single point, 5 runs: from 10 s (4 atoms, 800 k-points) to 25 s (32 atoms, 12 k-points, cell with vacuum) on 4 vCPUs (AMD EPYC), summing to 75 s.", "r²SCAN single point with band energies, 3 runs (cell with vacuum): from 26 s (40 atoms, 50 k-points, bands at 28 k-points) to 34 s (48 atoms, 30 k-points, bands at 23 k-points) on 16 vCPUs (AMD EPYC), summing to 93 s.", "r²SCAN single point with band energies, 2 runs (4 atoms, bands at 1 k-point): 5 s (392 k-points) and 5 s (500 k-points) on 4 vCPUs (AMD EPYC).", "HSE06 single point (4 atoms, 392 k-points): 4 s on 16 vCPUs (AMD EPYC).", "HSE06 single point, 3 runs (cell with vacuum): from 2.1 min (28 atoms, 18 k-points) to 4.8 min (32 atoms, 12 k-points) on 16 vCPUs (AMD EPYC), summing to 11 min.", "Together these used 5.5 vCPU-hours.", "These runs were for 3 cuts of its faces together."]}}